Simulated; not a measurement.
{"film": "porous organosilicate glass (SiCOH) with two methyl groups to three Si", "gas": "H₂O", "bond": "Si–CH₃", "reaction": "Si–CH₃ + H₂O → Si–OH + CH₄", "method": "Plane-wave PAW DFT in VASP 6.6.1, at Γ, in fixed periodic cells with one molecule and no spin. The learned potential PET-MAD, with D3(BJ), proposed paths from each bond's roomiest sides, chose the bonds that DFT repeats, and chose the optimiser's steps. r²SCAN+rVV10 converged every minimum and saddle on its own forces at 400 eV, and relaxed down both sides of each saddle. Vibrations, and the energies that an outcome or a doubt quotes, are also at those settings. The other energies are single points at those structures, at 600 eV and with harder PAW datasets for most non-metals, in r²SCAN+rVV10, r²SCAN, rev-vdW-DF2 and PBE0-D3(BJ), of which the last three may prefer other structures. The top and the products were also tried as a triplet and with opposed spins, in r²SCAN+rVV10.", "cells": "The film is modelled by 5 periodic cells, with no surface, which were chosen from 12 for a low energy and a wide gap. Each was built from chosen groups, with no dangling bond, by Wooten, Winer and Weaire's bond switching on our own rough springs, at a chosen 1.12 g/cm³ and around a pore about 1 nm wide, so its chemistry is assumed, and a deposited film has more defects. The learned potential PET-MAD-S 1.6 then relaxed each, with or without a brief anneal, and kept whichever of 50 or more local disturbances lowered it, and r²SCAN+rVV10 relaxed it to zero stress. This record uses 3 of them, with their atoms relaxed again in VASP.", "atoms_in_a_cell": {"Si": 27, "C": 18, "O": 45, "H": 54}, "check_against_measurements": "These reactions missed our check against the literature, which is thin, and covers only H₂O and H₂ at Si–O, Ge–O, Si–Si and Si–N. With zero-point energies, r²SCAN+rVV10's lowest energies of reaction were 0.5 to 1.6 eV under four measured enthalpies, in silica, a sodium silicate and amorphous silicon, with one sign right. That mean error of 1.1 eV, or 530% of their size, misses both our first mark of 35% and the looser 0.3 eV that replaced it. Looking afterwards, we found each measured value between our lowest and typical ones, so these quickly made cells' most strained bonds are probably weaker than those that such measurements see. Only two of three measured orders were right, as H₂ came out harder to free from silicon than from its nitride. Two barriers met their mark of 25% on average, which says little: H₂'s release from silicon was 36% too high, and SiO₂'s typical barrier for H₂O matched a value that a model only extrapolates from the growth of cracks.", "known_errors": "In 14 such reactions of small molecules, all four functionals put the top too low against CCSD(T), by 0.16 to 0.23 eV on average (12 to 18%). So their agreement doesn't bound the error, and a rate may be 10³ to 10⁴ times too high at 25 °C, though tunnelling would raise the true one. Their energies of reaction were 0.03 to 0.05 eV off (4 to 8%). At 26 bonds in films, none of them a sulphide or selenide, our second DFT code agreed in r²SCAN+rVV10 to about 0.01 eV (1 to 2%). So did a 2×2×2 mesh, but for In₂O₃ and silicon's Si–Si, where it was 0.05 to 0.08 eV higher (3 to 13%). The search can miss the molecule's lowest pose near a bond, which leaves a barrier too low. The rest is by the learned potential. In a cell twice as wide, tops moved by 0.05 eV on average (3%) and products by 0.08 eV (13%), mostly down. The choice of random bonds leaves a typical value unsure by about 0.2 eV (11% of a top, and 27% of an energy of reaction), and a lowest value depends on these cells' few most strained bonds. In eight cases of silicon's compounds with no metal, a search with twice the effort moved no lowest or median top or energy of reaction by over 0.07 eV (7% of their mean size).", "definitions": "The molecule H–Y splits across one of the film's bonds M–X, to give M–Y and X–H. Here M is Si, X is C, and Y is the molecule's O. Energies over the free gas include the strain of making room in a cell of fixed volume, which a surface would spare, and which can outweigh the bonds' own energies in a dense film or for a large molecule. The molecule reacts alone, inside the film. A second molecule, a surface, a charge or a radical can lower the barrier greatly. Other reactions, as where H goes to an atom that isn't bonded to M, weren't searched, and may be easier or end lower. These products too may lie lower once they have moved further apart. The top is the path's highest saddle, and the barrier counts from the lowest minimum found before it, which is usually the intact molecule near the bond or bound to M. Its way through the film to that minimum isn't included, and may be the slower step. The potential also proposed other forms of the molecule and of the products near the path's two ends, and the ways between those and the path weren't followed. The energy of reaction is that of the products' lowest form found, with the molecule that leaves taken to the gas. Where the film relaxed lower once the gas was taken away, energies count from that. Rates are for one bond, by harmonic transition-state theory, with no tunnelling or back reaction. Only the molecule, M, X and X's own H vibrate, none more softly than 60 cm⁻¹. A prefactor goes with the barrier as given, and so holds the zero-point term. The rate at 1 bar is the rate once there times the chance that a molecule is there, in equilibrium with an ideal gas, and free energies have each gas at 1 bar. The film needn't last at these temperatures.", "search": "The cells have 54 such bonds. The potential searched 24 at random, and 24 more whose tops or products were their cell's lowest in a quicker look at the rest. At the random ones it found a saddle at 24. Those counts aren't DFT's.", "summary_eV": {"the lowest top over the free gas": {"r²SCAN+rVV10": 1.57, "r²SCAN": 1.7, "rev-vdW-DF2": 1.56, "PBE0-D3(BJ)": 1.71, "note": "With the gas taken from the path's start, the film relaxes to a form 0.13 eV over its first, so energies over the bare film may be too high by as much, and the barrier off by as much."}, "the barrier at the bond with the lowest top": {"r²SCAN+rVV10": 1.94, "r²SCAN": 1.95, "rev-vdW-DF2": 1.83, "PBE0-D3(BJ)": 2.0, "note": "With the gas taken from the path's start, the film relaxes to a form 0.13 eV over its first, so energies over the bare film may be too high by as much, and the barrier off by as much."}, "the lowest energy of reaction": {"r²SCAN+rVV10": -1.29, "r²SCAN": -1.36, "rev-vdW-DF2": -1.17, "PBE0-D3(BJ)": -1.17}, "a typical top over the free gas": {"r²SCAN+rVV10": 1.82, "r²SCAN": 1.96, "rev-vdW-DF2": 1.82, "PBE0-D3(BJ)": 1.97, "note": "It's over 3 bonds."}, "a typical barrier": {"r²SCAN+rVV10": 2.22, "r²SCAN": 2.21, "rev-vdW-DF2": 2.14, "PBE0-D3(BJ)": 2.29, "note": "It's over 3 bonds."}, "a typical energy of reaction": {"r²SCAN+rVV10": -1.16, "r²SCAN": -1.21, "rev-vdW-DF2": -1.04, "PBE0-D3(BJ)": -1.03, "note": "It's over 3 bonds."}}, "methods_agree_on": {"the sign of the lowest energy of reaction": true, "the sign of a typical energy of reaction": true, "the order of the bonds' tops": true, "the order of their energies of reaction": true}, "bonds": [{"cell": 1, "atoms_M_and_X": [8, 36], "chosen_for": "a low top", "outcome": "The path has one saddle.", "over_the_free_gas_and_the_bare_film_eV": {"before the top": {"r²SCAN+rVV10": -0.37, "r²SCAN": -0.25, "rev-vdW-DF2": -0.28, "PBE0-D3(BJ)": -0.3}, "top": {"r²SCAN+rVV10": 1.57, "r²SCAN": 1.7, "rev-vdW-DF2": 1.56, "PBE0-D3(BJ)": 1.71}, "products": {"r²SCAN+rVV10": -1.18, "r²SCAN": -1.23, "rev-vdW-DF2": -1.05, "PBE0-D3(BJ)": -1.04}}, "barrier_eV": {"r²SCAN+rVV10": 1.94, "r²SCAN": 1.95, "rev-vdW-DF2": 1.83, "PBE0-D3(BJ)": 2.0}, "r²SCAN+rVV10": {"zero-point_energies_to_add_eV": {"before the top": 0.07, "top": -0.03, "products": 0.03}, "top's_imaginary_wavenumber_with_the_rest_of_the_film_held_per_cm": 1160, "bare_film": {"M's_neighbours_Å": "O 1.62, O 1.63, O 1.63, C 1.84", "X's_neighbours_Å": "H 1.09, H 1.09, H 1.10, Si 1.84", "angles_at_X_from_M_degrees": [110, 111, 111], "distances_Å": {"M–X": 1.84}, "Bader_charges": {"M": 3.16, "X": -0.72}, "gap_at_Γ_eV": {"r²SCAN+rVV10": 6.24, "PBE0-D3(BJ)": 7.77}}, "before the top": {"distances_Å": {"M–X": 1.84, "M–Y": 3.7, "Y–H": 0.97, "X–H": 4.19}, "Bader_charges": {"M": 3.16, "X": -0.81, "Y": -1.24, "H": 0.62}, "Y's_neighbours_Å": "H 0.97, H 0.97", "gap_at_Γ_eV": {"r²SCAN+rVV10": 5.76, "PBE0-D3(BJ)": 7.53}}, "top": {"distances_Å": {"M–X": 2.18, "M–Y": 1.77, "Y–H": 1.12, "X–H": 1.5}, "Bader_charges": {"M": 3.22, "X": -0.6, "Y": -1.41, "H": 0.57}, "gap_at_Γ_eV": {"r²SCAN+rVV10": 5.1, "PBE0-D3(BJ)": 6.52}}, "products": {"distances_Å": {"M–Y": 1.62}, "Bader_charges": {"M": 3.26, "Y": -1.45}, "Y's_neighbours_Å": "H 0.97, Si 1.62", "gap_at_Γ_eV": {"r²SCAN+rVV10": 6.23, "PBE0-D3(BJ)": 7.77}}, "atoms_about_M_at_the_top_Å": "Si(M) 0.00 0.00 0.00; O 0.25 1.60 0.15; O -1.44 -0.52 -0.60; O 0.88 -0.29 -1.41; O(Y) 1.12 -1.00 0.94; H(H) 0.29 -0.87 1.67; C(X) -0.93 -0.05 1.97; H -1.71 0.63 1.61; H 1.62 -1.80 0.64; H -0.45 0.45 2.82; H -1.47 -0.94 2.33; O 2.62 -3.09 -0.07", "rates": {"25 °C": {"log10_prefactor_per_s": 13.7, "log10_rate_once_there_per_s": -19.1, "log10_rate_at_1_bar_per_s": -20.6, "its_range_over_the_methods": [-22.9, -20.4], "free_energy_of_reaction_eV": -1.12}, "400 °C": {"log10_prefactor_per_s": 12.5, "log10_rate_once_there_per_s": -2.1, "log10_rate_at_1_bar_per_s": -6.3, "its_range_over_the_methods": [-7.3, -6.2], "free_energy_of_reaction_eV": -1.05}, "900 °C": {"log10_prefactor_per_s": 12.1, "log10_rate_once_there_per_s": 3.7, "log10_rate_at_1_bar_per_s": -1.2, "its_range_over_the_methods": [-1.8, -1.2], "free_energy_of_reaction_eV": -0.95}}}, "doubts": ["Some of these results are doubtful; see the notes after them."], "notes_on_the_results": {"doubts": ["With the gas taken from the path's start, the film relaxes to a form 0.13 eV over its first, so energies over the bare film may be too high by as much, and the barrier off by as much."]}}, {"cell": 2, "atoms_M_and_X": [3, 41], "chosen_for": "being typical", "outcome": "The path has one saddle.", "over_the_free_gas_and_the_bare_film_eV": {"before the top": {"r²SCAN+rVV10": -0.48, "r²SCAN": -0.35, "rev-vdW-DF2": -0.44, "PBE0-D3(BJ)": -0.43}, "top": {"r²SCAN+rVV10": 1.82, "r²SCAN": 1.93, "rev-vdW-DF2": 1.8, "PBE0-D3(BJ)": 1.95}, "products": {"r²SCAN+rVV10": -1.14, "r²SCAN": -1.17, "rev-vdW-DF2": -1.02, "PBE0-D3(BJ)": -1.02}}, "barrier_eV": {"r²SCAN+rVV10": 2.3, "r²SCAN": 2.28, "rev-vdW-DF2": 2.24, "PBE0-D3(BJ)": 2.38}, "r²SCAN+rVV10": {"zero-point_energies_to_add_eV": {"before the top": 0.07, "top": -0.03, "products": 0.02}, "top's_imaginary_wavenumber_with_the_rest_of_the_film_held_per_cm": 1043, "bare_film": {"M's_neighbours_Å": "O 1.62, O 1.63, O 1.63, C 1.84", "X's_neighbours_Å": "H 1.09, H 1.09, H 1.09, Si 1.84", "angles_at_X_from_M_degrees": [110, 111, 111], "distances_Å": {"M–X": 1.84}, "Bader_charges": {"M": 3.16, "X": -0.74}, "gap_at_Γ_eV": {"r²SCAN+rVV10": 6.22, "PBE0-D3(BJ)": 7.7}}, "before the top": {"distances_Å": {"M–X": 1.83, "M–Y": 3.42, "Y–H": 0.97, "X–H": 3.8}, "Bader_charges": {"M": 3.15, "X": -0.74, "Y": -1.24, "H": 0.61}, "Y's_neighbours_Å": "H 0.97, H 0.97", "gap_at_Γ_eV": {"r²SCAN+rVV10": 5.85, "PBE0-D3(BJ)": 7.6}}, "top": {"distances_Å": {"M–X": 2.17, "M–Y": 1.87, "Y–H": 1.27, "X–H": 1.32}, "Bader_charges": {"M": 3.2, "X": -0.63, "Y": -1.35, "H": 0.44}, "gap_at_Γ_eV": {"r²SCAN+rVV10": 5.84, "PBE0-D3(BJ)": 7.3}}, "products": {"distances_Å": {"M–Y": 1.62}, "Bader_charges": {"M": 3.26, "Y": -1.43}, "Y's_neighbours_Å": "H 0.96, Si 1.62", "gap_at_Γ_eV": {"r²SCAN+rVV10": 6.24, "PBE0-D3(BJ)": 7.73}}, "atoms_about_M_at_the_top_Å": "Si(M) 0.00 0.00 0.00; O -0.72 1.44 -0.30; O 1.04 -0.62 -1.10; O 1.08 0.54 1.15; H(H) -1.14 -1.36 0.38; O(Y) -1.42 -0.93 -0.78; C(X) -0.63 -1.31 1.60; H -1.15 -1.47 -1.54; H -0.89 -0.53 2.32; H 0.34 -1.73 1.84; H -1.38 -2.12 1.74; H -3.70 0.47 -0.47", "rates": {"25 °C": {"log10_prefactor_per_s": 13.5, "log10_rate_once_there_per_s": -25.4, "log10_rate_at_1_bar_per_s": -25.5, "its_range_over_the_methods": [-27.3, -24.8], "free_energy_of_reaction_eV": -1.1}, "400 °C": {"log10_prefactor_per_s": 12.3, "log10_rate_once_there_per_s": -4.9, "log10_rate_at_1_bar_per_s": -8.2, "its_range_over_the_methods": [-9.2, -8.1], "free_energy_of_reaction_eV": -1.06}, "900 °C": {"log10_prefactor_per_s": 11.9, "log10_rate_once_there_per_s": 2.1, "log10_rate_at_1_bar_per_s": -2.3, "its_range_over_the_methods": [-2.9, -2.3], "free_energy_of_reaction_eV": -0.99}}}}, {"cell": 2, "atoms_M_and_X": [11, 35], "chosen_for": "being typical", "outcome": "The path has one saddle.", "over_the_free_gas_and_the_bare_film_eV": {"before the top": {"r²SCAN+rVV10": -0.26, "r²SCAN": -0.08, "rev-vdW-DF2": -0.1, "PBE0-D3(BJ)": -0.13}, "top": {"r²SCAN+rVV10": 1.82, "r²SCAN": 1.96, "rev-vdW-DF2": 1.83, "PBE0-D3(BJ)": 1.98}, "products": {"r²SCAN+rVV10": -1.2, "r²SCAN": -1.25, "rev-vdW-DF2": -1.08, "PBE0-D3(BJ)": -1.08}}, "barrier_eV": {"r²SCAN+rVV10": 2.08, "r²SCAN": 2.04, "rev-vdW-DF2": 1.93, "PBE0-D3(BJ)": 2.11}, "r²SCAN+rVV10": {"zero-point_energies_to_add_eV": {"before the top": 0.1, "top": -0.02, "products": 0.03}, "top's_imaginary_wavenumber_with_the_rest_of_the_film_held_per_cm": 1131, "bare_film": {"M's_neighbours_Å": "O 1.62, O 1.62, O 1.63, C 1.84", "X's_neighbours_Å": "H 1.09, H 1.10, H 1.10, Si 1.84", "angles_at_X_from_M_degrees": [111, 111, 112], "distances_Å": {"M–X": 1.84}, "Bader_charges": {"M": 3.17, "X": -0.77}, "gap_at_Γ_eV": {"r²SCAN+rVV10": 6.22, "PBE0-D3(BJ)": 7.7}}, "before the top": {"distances_Å": {"M–X": 1.84, "M–Y": 3.63, "Y–H": 0.97, "X–H": 4.85}, "Bader_charges": {"M": 3.17, "X": -0.74, "Y": -1.28, "H": 0.63}, "Y's_neighbours_Å": "H 0.97, H 0.97", "gap_at_Γ_eV": {"r²SCAN+rVV10": 5.89, "PBE0-D3(BJ)": 7.55}}, "top": {"distances_Å": {"M–X": 2.19, "M–Y": 1.84, "Y–H": 1.23, "X–H": 1.35}, "Bader_charges": {"M": 3.2, "X": -0.64, "Y": -1.37, "H": 0.48}, "gap_at_Γ_eV": {"r²SCAN+rVV10": 5.76, "PBE0-D3(BJ)": 7.21}}, "products": {"distances_Å": {"M–Y": 1.63}, "Bader_charges": {"M": 3.26, "Y": -1.44}, "Y's_neighbours_Å": "H 0.96, Si 1.63", "gap_at_Γ_eV": {"r²SCAN+rVV10": 6.26, "PBE0-D3(BJ)": 7.74}}, "atoms_about_M_at_the_top_Å": "Si(M) 0.00 0.00 0.00; O 1.33 0.02 0.95; O -1.29 -0.84 0.57; O -0.62 1.52 0.30; O(Y) 0.54 -1.48 -0.95; H(H) 0.81 -0.48 -1.61; C(X) 0.52 0.78 -1.97; H 1.13 -2.13 -0.52; H -0.47 1.10 -2.29; H 1.12 1.65 -1.67; H 1.00 0.39 -2.89; H -1.43 -2.65 -1.40; O 2.13 -3.62 0.07; H 1.02 -3.42 -2.81", "rates": {"25 °C": {"log10_prefactor_per_s": 14.0, "log10_rate_once_there_per_s": -21.1, "log10_rate_at_1_bar_per_s": -25.4, "its_range_over_the_methods": [-28.0, -25.4], "free_energy_of_reaction_eV": -1.15}, "400 °C": {"log10_prefactor_per_s": 12.8, "log10_rate_once_there_per_s": -2.8, "log10_rate_at_1_bar_per_s": -8.7, "its_range_over_the_methods": [-9.8, -8.7], "free_energy_of_reaction_eV": -1.08}, "900 °C": {"log10_prefactor_per_s": 12.4, "log10_rate_once_there_per_s": 3.5, "log10_rate_at_1_bar_per_s": -2.8, "its_range_over_the_methods": [-3.5, -2.8], "free_energy_of_reaction_eV": -0.99}}}}, {"cell": 3, "atoms_M_and_X": [3, 43], "chosen_for": "a low top", "outcome": "The path has one saddle.", "over_the_free_gas_and_the_bare_film_eV": {"before the top": {"r²SCAN+rVV10": -0.37, "r²SCAN": -0.26, "rev-vdW-DF2": -0.34, "PBE0-D3(BJ)": -0.33}, "top": {"r²SCAN+rVV10": 1.6, "r²SCAN": 1.73, "rev-vdW-DF2": 1.6, "PBE0-D3(BJ)": 1.76}, "products": {"r²SCAN+rVV10": -1.14, "r²SCAN": -1.19, "rev-vdW-DF2": -1.03, "PBE0-D3(BJ)": -1.03}}, "barrier_eV": {"r²SCAN+rVV10": 1.97, "r²SCAN": 2.0, "rev-vdW-DF2": 1.94, "PBE0-D3(BJ)": 2.09}, "r²SCAN+rVV10": {"zero-point_energies_to_add_eV": {"before the top": 0.06, "top": -0.02, "products": 0.03}, "top's_imaginary_wavenumber_with_the_rest_of_the_film_held_per_cm": 1142, "bare_film": {"M's_neighbours_Å": "O 1.62, O 1.63, O 1.63, C 1.83", "X's_neighbours_Å": "H 1.09, H 1.09, H 1.09, Si 1.83", "angles_at_X_from_M_degrees": [110, 110, 112], "distances_Å": {"M–X": 1.83}, "Bader_charges": {"M": 3.16, "X": -0.74}, "gap_at_Γ_eV": {"r²SCAN+rVV10": 6.33, "PBE0-D3(BJ)": 7.82}}, "before the top": {"distances_Å": {"M–X": 1.83, "M–Y": 4.61, "Y–H": 0.97, "X–H": 4.53}, "Bader_charges": {"M": 3.15, "X": -0.78, "Y": -1.25, "H": 0.6}, "Y's_neighbours_Å": "H 0.97, H 0.97", "gap_at_Γ_eV": {"r²SCAN+rVV10": 6.11, "PBE0-D3(BJ)": 7.85}}, "top": {"distances_Å": {"M–X": 2.17, "M–Y": 1.82, "Y–H": 1.25, "X–H": 1.35}, "Bader_charges": {"M": 3.21, "X": -0.6, "Y": -1.39, "H": 0.46}, "gap_at_Γ_eV": {"r²SCAN+rVV10": 5.78, "PBE0-D3(BJ)": 7.29}}, "products": {"distances_Å": {"M–Y": 1.62}, "Bader_charges": {"M": 3.26, "Y": -1.45}, "Y's_neighbours_Å": "H 0.97, Si 1.62", "gap_at_Γ_eV": {"r²SCAN+rVV10": 6.31, "PBE0-D3(BJ)": 7.83}}, "atoms_about_M_at_the_top_Å": "Si(M) 0.00 0.00 0.00; O -0.87 0.55 1.26; O 1.63 -0.14 0.22; O 0.09 1.38 -0.95; O(Y) -0.17 -1.76 0.45; H(H) -0.70 -1.55 -0.66; C(X) -1.26 -0.76 -1.60; H 0.67 -2.24 0.55; H -2.07 -0.05 -1.40; H -0.71 -0.47 -2.49; H -1.77 -1.72 -1.81; H 0.87 -3.44 -1.98; O 2.36 -3.30 0.76", "rates": {"25 °C": {"log10_prefactor_per_s": 12.6, "log10_rate_once_there_per_s": -20.7, "log10_rate_at_1_bar_per_s": -21.7, "its_range_over_the_methods": [-24.2, -21.6], "free_energy_of_reaction_eV": -1.09}, "400 °C": {"log10_prefactor_per_s": 11.4, "log10_rate_once_there_per_s": -3.3, "log10_rate_at_1_bar_per_s": -7.0, "its_range_over_the_methods": [-8.1, -7.0], "free_energy_of_reaction_eV": -1.02}, "900 °C": {"log10_prefactor_per_s": 11.0, "log10_rate_once_there_per_s": 2.6, "log10_rate_at_1_bar_per_s": -1.8, "its_range_over_the_methods": [-2.4, -1.8], "free_energy_of_reaction_eV": -0.92}}}}, {"cell": 3, "atoms_M_and_X": [7, 28], "chosen_for": "being typical", "outcome": "The path has one saddle.", "over_the_free_gas_and_the_bare_film_eV": {"before the top": {"r²SCAN+rVV10": -0.46, "r²SCAN": -0.32, "rev-vdW-DF2": -0.4, "PBE0-D3(BJ)": -0.41}, "top": {"r²SCAN+rVV10": 1.83, "r²SCAN": 1.98, "rev-vdW-DF2": 1.84, "PBE0-D3(BJ)": 1.97}, "products": {"r²SCAN+rVV10": -1.14, "r²SCAN": -1.2, "rev-vdW-DF2": -1.03, "PBE0-D3(BJ)": -1.01}}, "barrier_eV": {"r²SCAN+rVV10": 2.29, "r²SCAN": 2.3, "rev-vdW-DF2": 2.25, "PBE0-D3(BJ)": 2.38}, "r²SCAN+rVV10": {"zero-point_energies_to_add_eV": {"before the top": 0.08, "top": -0.03, "products": 0.03}, "top's_imaginary_wavenumber_with_the_rest_of_the_film_held_per_cm": 1122, "bare_film": {"M's_neighbours_Å": "O 1.62, O 1.62, O 1.64, C 1.84", "X's_neighbours_Å": "H 1.09, H 1.09, H 1.10, Si 1.84", "angles_at_X_from_M_degrees": [111, 111, 111], "distances_Å": {"M–X": 1.84}, "Bader_charges": {"M": 3.15, "X": -0.76}, "gap_at_Γ_eV": {"r²SCAN+rVV10": 6.33, "PBE0-D3(BJ)": 7.82}}, "before the top": {"distances_Å": {"M–X": 1.83, "M–Y": 3.71, "Y–H": 0.97, "X–H": 3.05}, "Bader_charges": {"M": 3.14, "X": -0.81, "Y": -1.26, "H": 0.64}, "Y's_neighbours_Å": "H 0.97, H 0.97", "gap_at_Γ_eV": {"r²SCAN+rVV10": 5.79, "PBE0-D3(BJ)": 7.57}}, "top": {"distances_Å": {"M–X": 2.16, "M–Y": 1.85, "Y–H": 1.24, "X–H": 1.34}, "Bader_charges": {"M": 3.2, "X": -0.67, "Y": -1.36, "H": 0.47}, "gap_at_Γ_eV": {"r²SCAN+rVV10": 5.76, "PBE0-D3(BJ)": 7.25}}, "products": {"distances_Å": {"M–Y": 1.62}, "Bader_charges": {"M": 3.25, "Y": -1.47}, "Y's_neighbours_Å": "H 0.96, Si 1.62", "gap_at_Γ_eV": {"r²SCAN+rVV10": 6.37, "PBE0-D3(BJ)": 7.88}}, "atoms_about_M_at_the_top_Å": "Si(M) 0.00 0.00 0.00; O 0.76 0.85 1.15; O -1.59 -0.28 0.31; O -0.21 1.22 -1.13; O(Y) 0.41 -1.66 0.70; H(H) 0.84 -1.58 -0.45; C(X) 1.34 -0.86 -1.47; H -0.36 -2.19 0.98; H 2.02 -0.01 -1.36; H 0.81 -0.81 -2.42; H 2.00 -1.74 -1.48; O 1.09 -0.56 3.40", "rates": {"25 °C": {"log10_prefactor_per_s": 13.8, "log10_rate_once_there_per_s": -24.9, "log10_rate_at_1_bar_per_s": -25.4, "its_range_over_the_methods": [-27.8, -25.4], "free_energy_of_reaction_eV": -1.08}, "400 °C": {"log10_prefactor_per_s": 12.6, "log10_rate_once_there_per_s": -4.6, "log10_rate_at_1_bar_per_s": -8.4, "its_range_over_the_methods": [-9.5, -8.4], "free_energy_of_reaction_eV": -1.0}, "900 °C": {"log10_prefactor_per_s": 12.2, "log10_rate_once_there_per_s": 2.4, "log10_rate_at_1_bar_per_s": -2.5, "its_range_over_the_methods": [-3.1, -2.5], "free_energy_of_reaction_eV": -0.89}}}}, {"cell": 3, "atoms_M_and_X": [8, 39], "chosen_for": "low products", "outcome": "The path has one saddle. The barrier counts from another minimum of the molecule's, which lies 0.10 eV under the path's start.", "over_the_free_gas_and_the_bare_film_eV": {"before the top": {"r²SCAN+rVV10": -0.27, "r²SCAN": -0.11, "rev-vdW-DF2": -0.09, "PBE0-D3(BJ)": -0.14}, "top": {"r²SCAN+rVV10": 1.75, "r²SCAN": 1.9, "rev-vdW-DF2": 1.83, "PBE0-D3(BJ)": 1.96}, "products": {"r²SCAN+rVV10": -1.29, "r²SCAN": -1.36, "rev-vdW-DF2": -1.17, "PBE0-D3(BJ)": -1.17}}, "barrier_eV": {"r²SCAN+rVV10": 2.02, "r²SCAN": 2.01, "rev-vdW-DF2": 1.93, "PBE0-D3(BJ)": 2.1}, "r²SCAN+rVV10": {"zero-point_energies_to_add_eV": {"before the top": 0.09, "top": -0.01, "products": 0.04}, "top's_imaginary_wavenumber_with_the_rest_of_the_film_held_per_cm": 1057, "bare_film": {"M's_neighbours_Å": "O 1.61, O 1.62, O 1.64, C 1.84", "X's_neighbours_Å": "H 1.09, H 1.09, H 1.10, Si 1.84", "angles_at_X_from_M_degrees": [110, 111, 111], "distances_Å": {"M–X": 1.84}, "Bader_charges": {"M": 3.15, "X": -0.74}, "gap_at_Γ_eV": {"r²SCAN+rVV10": 6.33, "PBE0-D3(BJ)": 7.82}}, "before the top": {"distances_Å": {"M–X": 1.84, "M–Y": 3.3, "Y–H": 0.97, "X–H": 3.4}, "Bader_charges": {"M": 3.15, "X": -0.78, "Y": -1.24, "H": 0.6}, "Y's_neighbours_Å": "H 0.97, H 0.97", "gap_at_Γ_eV": {"r²SCAN+rVV10": 6.27, "PBE0-D3(BJ)": 7.8}}, "top": {"distances_Å": {"M–X": 2.17, "M–Y": 1.87, "Y–H": 1.28, "X–H": 1.33}, "Bader_charges": {"M": 3.19, "X": -0.59, "Y": -1.35, "H": 0.44}, "gap_at_Γ_eV": {"r²SCAN+rVV10": 5.58, "PBE0-D3(BJ)": 7.06}}, "products": {"distances_Å": {"M–Y": 1.62}, "Bader_charges": {"M": 3.26, "Y": -1.47}, "Y's_neighbours_Å": "H 0.97, Si 1.62", "gap_at_Γ_eV": {"r²SCAN+rVV10": 6.35, "PBE0-D3(BJ)": 7.85}}, "atoms_about_M_at_the_top_Å": "Si(M) 0.00 0.00 0.00; O -1.56 -0.19 0.38; O 0.41 1.46 -0.64; O 0.63 0.26 1.52; H(H) 0.45 -1.45 -1.00; O(Y) -0.27 -0.68 -1.72; C(X) 1.13 -1.85 0.07; H 0.34 -0.32 -2.39; H 0.68 -2.20 0.99; H 2.13 -1.45 0.25; H 1.23 -2.73 -0.59; O -1.99 -2.71 -0.21; O 1.88 1.00 -2.80; H -1.88 0.30 -3.43; O -0.58 -3.66 -2.25; O 1.45 -2.36 -3.33", "rates": {"25 °C": {"log10_prefactor_per_s": 13.6, "log10_rate_once_there_per_s": -20.5, "log10_rate_at_1_bar_per_s": -24.4, "its_range_over_the_methods": [-27.9, -24.4], "free_energy_of_reaction_eV": -1.22}, "400 °C": {"log10_prefactor_per_s": 12.5, "log10_rate_once_there_per_s": -2.7, "log10_rate_at_1_bar_per_s": -8.3, "its_range_over_the_methods": [-9.8, -8.3], "free_energy_of_reaction_eV": -1.14}, "900 °C": {"log10_prefactor_per_s": 12.1, "log10_rate_once_there_per_s": 3.4, "log10_rate_at_1_bar_per_s": -2.6, "its_range_over_the_methods": [-3.5, -2.6], "free_energy_of_reaction_eV": -1.01}}}}], "run_times": ["r²SCAN+rVV10 relaxation of the film alone, in VASP, 3 runs (144 atoms): 348 to 541 s each on 16 vCPUs (AMD EPYC).", "a search for the reaction's paths with the learned potential PET-MAD and D3(BJ), 3 runs (147 atoms): 2,697 to 3,139 s each on 8 vCPUs (Intel Xeon).", "r²SCAN+rVV10 search for the saddle and its two sides, in VASP, with the learned potential PET-MAD choosing the steps, 6 runs (147 atoms): 2,526 to 4,894 s each on 16 vCPUs (AMD EPYC, Intel Xeon).", "r²SCAN+rVV10 relaxation of the products, in VASP, with the learned potential PET-MAD choosing the steps, 12 runs (142 atoms): 246 to 945 s each on 16 vCPUs (AMD EPYC, Intel Xeon).", "single points in r²SCAN+rVV10, then rev-vdW-DF2, then r²SCAN, then PBE0-D3(BJ), in VASP, 23 runs (3 to 147 atoms): 158 to 2,731 s each on 16 vCPUs (AMD EPYC, Intel Xeon).", "r²SCAN+rVV10 vibrations of the reacting atoms, by finite differences, in VASP, 24 runs (142 to 147 atoms): 1,096 to 5,137 s each on 16 vCPUs (AMD EPYC, Intel Xeon).", "r²SCAN+rVV10 single points with no spin, opposed spins and as a triplet, in VASP, 12 runs (142 to 147 atoms): 626 to 2,093 s each on 16 vCPUs (AMD EPYC, Intel Xeon).", "r²SCAN+rVV10 relaxation of the film once the gas is taken out, in VASP, with the learned potential PET-MAD choosing the steps, 6 runs (144 atoms): 319 to 870 s each on 16 vCPUs (AMD EPYC, Intel Xeon).", "r²SCAN+rVV10 relaxation and vibrations of the free gas, in VASP, 2 runs (3 to 5 atoms): 507 to 632 s each on 16 vCPUs (Intel Xeon)."]}